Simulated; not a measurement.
{"formula": "C24H12Cl4FeO10S8", "space_group": "C2/m", "property": "plasma frequency and Fermi velocity", "method": {"name": "r²SCAN+rVV10", "program": "The DFT code and BoltzTraP2 26.3.1", "known_error": "In our tests on 28 metals, its plasma frequencies missed the measured ones by 13% in the median and were mostly too high, most of all in the magnets Fe and FeSn, at 1.7 and 2.6 times the measured."}, "notes": ["BoltzTraP2 interpolated the bands from 1721 irreducible k-points. The sums over the Fermi surface are at 300 K, without spin–orbit coupling. The plasma frequency is Drude's, unscreened. All electrons are taken to have one mean free path λ, which isn't calculated. Correlations that make electrons heavier are left out.", "These are the figures of the magnetic order that is given, and can change much with that order.", "The remaining notes are on the crystal's structure and ground state.", "Without a U, r²SCAN+rVV10 can turn an insulating salt or complex with moments into a metal.", "r²SCAN+rVV10 can give a metal moments that are too large, or that the real one lacks, and can choose the wrong order."], "caution": "Some of these results are doubtful; see the notes after them.", "values": {"plasma_frequency_eV": 0.85, "rms_fermi_velocity_1e5_m_per_s": 1.64, "resistivity_times_mean_free_path_1e-16_ohm_m2": 147, "lowest_plasma_frequency_eV": 0.03, "highest_plasma_frequency_eV": 1.4, "resistivity_times_mean_free_path_along_best_axis_1e-16_ohm_m2": 66.1, "resistivity_times_mean_free_path_along_worst_axis_1e-16_ohm_m2": null, "spin_polarisation_of_current_percent": 1}, "structure": {"cell": {"a": 7.079, "b": 16.928, "c": 13.506, "beta": 101.53}, "sites": [["Fe", "2a", 0, 0, 0], ["H", "8j", 0.1257, 0.4523, 0.9566], ["H", "8j", 0.1756, 0.4231, 0.7841], ["H", "8j", 0.2102, 0.076, 0.7981], ["C", "4i", 0.2379, 0, 0.5538], ["C", "4i", 0.2621, 0, 0.4547], ["C", "8j", 0.0051, 0.1608, 0.9448], ["C", "8j", 0.0121, 0.3049, 0.9446], ["C", "8j", 0.0154, 0.2317, 0.8949], ["C", "8j", 0.1963, 0.4603, 0.7219], ["C", "8j", 0.2187, 0.0397, 0.7334], ["O", "4i", 0.2955, 0, 0.0229], ["O", "8j", 0.0061, 0.0926, 0.9053], ["O", "8j", 0.0268, 0.3699, 0.9039], ["S", "8j", 0.2241, 0.4139, 0.6123], ["S", "8j", 0.2251, 0.0863, 0.621], ["Cl", "8j", 0.0351, 0.2318, 0.7693]], "relaxed_in": "r²SCAN+rVV10", "starting_structure": "a measured one from the Crystallography Open Database"}, "ground_state": {"method": "r²SCAN+rVV10", "program": "dft", "energy_above_hull_meV_per_atom": 302, "magnetic_order": "ferromagnetic", "kind_of_order_is_decided_in_this_method": false}, "notes_on_the_results": {"notes": ["The plasma frequency is 1.40 eV along a, 0.45 along b and 0.03 normal to the ab plane, with a root mean square of 0.85.", "The resistivity times λ is 66.1 × 10⁻¹⁶ Ω m² along a, 189 along b and 45000 normal to the ab plane, with a harmonic mean of 147. A product of over 999 isn't given as a value, since it is only rough, and the k-mesh's noise can make it far too low.", "The mean plasma frequency is 0.60 eV for the majority spin and 0.60 eV for the minority spin, which add in squares. In these sums the two spins have 0.02 and 0.12 states per eV and atom, with root-mean-square velocities of 3.22 and 1.24 × 10⁵ m/s. With one relaxation time, the current's spin polarisation is 1%, in favour of the majority spin.", "A plasma frequency under 0.2 eV may be mostly the k-mesh's noise.", "The remaining notes are on the crystal's structure and ground state.", "The magnetic order is undecided, since the lowest states are too close to rank with confidence.", "The ground state's Fermi level lies about 1.1 eV below a gap of about 0.8 eV, with 8 holes between them for every 59 atoms."]}, "run_times": {"this_property": ["r²SCAN+rVV10 single point with band energies, 14 runs (59 atoms, 160 k-points, spin-polarised): from 91 s (bands at 38 k-points) to 9.9 min (bands at 344 k-points) on 16 vCPUs, summing to 62 min.", "BoltzTraP2, band interpolation and Boltzmann transport, 5 runs (59 atoms, 7 bands): from 3 s (38 irreducible k-points) to 12 s (1,721 irreducible k-points) on 4 vCPUs (AMD EPYC), summing to 28 s.", "Together these used 17 vCPU-hours."]}}